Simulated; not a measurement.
{"formula": "LaAg2Sn", "space_group": "Fm-3m", "property": "plasma frequency and Fermi velocity", "method": {"name": "r²SCAN", "program": "The DFT code and BoltzTraP2 26.3.1", "known_error": "In our tests on 28 metals, its plasma frequencies missed the measured ones by 13% in the median and were mostly too high, most of all in the magnets Fe and FeSn, at 1.7 and 2.6 times the measured."}, "notes": ["BoltzTraP2 interpolated the bands from 511 irreducible k-points. The sums over the Fermi surface are at 300 K, without spin–orbit coupling. The plasma frequency is Drude's, unscreened. All electrons are taken to have one mean free path λ, which isn't calculated. Correlations that make electrons heavier are left out."], "structure": {"cell": {"a": 7.204}, "sites": [["La", "4a", 0, 0, 0], ["Ag", "8c", 0.25, 0.25, 0.25], ["Sn", "4b", 0.5, 0.5, 0.5]], "relaxed_in": "r²SCAN", "starting_structure": "a calculated one from the Materials Project"}, "values": {"plasma_frequency_eV": 5.27, "rms_fermi_velocity_1e5_m_per_s": 7.78, "resistivity_times_mean_free_path_1e-16_ohm_m2": 14.2}, "ground_state": {"method": "r²SCAN", "program": "dft", "energy_above_hull_meV_per_atom": 129, "magnetic_order": "none"}, "notes_on_the_results": {"notes": ["On their own k-mesh, these sums have 0.41 states per eV and atom at the Fermi level."]}, "run_times": {"this_property": ["r²SCAN single point with band energies, 7 runs (4 atoms, 8×8×8 k-mesh): from 8 s (bands at 35 k-points) to 16 s (bands at 320 k-points) on 4 vCPUs (AMD EPYC), summing to 83 s.", "BoltzTraP2, band interpolation and Boltzmann transport, 4 runs (4 atoms, 5 bands): from 9 s (35 irreducible k-points) to 12 s (511 irreducible k-points) on 4 vCPUs (AMD EPYC), summing to 42 s.", "Together these used 8.3 vCPU-minutes."]}}